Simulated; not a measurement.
{"formula": "Sc3BSe6", "space_group": "Cmc2_1", "property": "effective masses", "method": {"name": "r²SCAN without spin–orbit coupling or phonons, as the bare bands' conductivity masses, averaged over each edge's carriers at 300 K", "program": "The DFT code and BoltzTraP2 26.3.1", "known_error": "In our tests against HSE06 with spin–orbit coupling, r²SCAN's mean masses were 8% off for the electrons of 12 semiconductors and 13% off for the holes of nine, which were mostly too light."}, "notes": ["A carrier's mass is the harmonic mean over directions.", "The distance to the next band is the least at one k-point, among the states within 0.1 eV of the edge.", "Coordinates of k are in the reciprocal axes of the conventional cell.", "The remaining notes are on the crystal's structure and ground state.", "The gap in r²SCAN is typically 20 to 30% too narrow, by our tests."], "caution": "Some of these results are doubtful; see the notes after them.", "structure": {"cell": {"a": 10.582, "b": 13.106, "c": 6.249}, "sites": [["Sc", "4a", 0, 0.0942, 0], ["Sc", "8b", 0.1818, 0.4011, 0.1162], ["B", "4a", 0, 0.3003, 0.6602], ["Se", "4a", 0, 0.2899, 0.3312], ["Se", "4a", 0, 0.4479, 0.7885], ["Se", "8b", 0.1554, 0.2353, 0.8133], ["Se", "8b", 0.1643, 0.0381, 0.306]], "relaxed_in": "r²SCAN", "starting_structure": "a calculated one from the Alexandria database"}, "values": {"electron_mass_mₑ": 0.94, "electron_masses_by_direction_mₑ": {"along a": 0.42, "along b": 1.9, "along c": 3.4}, "electron_density_of_states_mass_mₑ": 1.8, "effective_density_of_conduction_states_at_300_K_per_cm3": 6.2e+19, "conduction_bottom_at": "near k = (0, 1, 0.07)", "distance_to_the_next_conduction_band_eV": 0.0, "hole_mass_mₑ": 0.6, "hole_masses_by_direction_mₑ": {"along a": 0.27, "along c": 0.98, "along b": 3.7}, "hole_density_of_states_mass_mₑ": 1.8, "effective_density_of_valence_states_at_300_K_per_cm3": 6.1e+19, "valence_top_at": "near k = (0, 0.5, 0)", "distance_to_the_next_valence_band_eV": 0.02}, "ground_state": {"method": "r²SCAN", "program": "dft", "energy_above_hull_meV_per_atom": 122, "magnetic_order": "none"}, "notes_on_the_results": {"notes": ["With spin–orbit coupling the valence top is at Γ, so the holes' masses may differ from these."]}, "run_times": {"this_property": ["r²SCAN single point with band energies, 6 runs (20 atoms, 24 k-points): from 14 s (bands at 27 k-points) to 2.0 min (bands at 320 k-points) on 16 vCPUs (AMD EPYC), summing to 8.0 min.", "r²SCAN single point with band energies (20 atoms, 24 k-points, bands at 2 k-points): 14 s on 4 vCPUs (AMD EPYC).", "BoltzTraP2, band interpolation and Boltzmann transport (20 atoms, 8 bands, 676 irreducible k-points): 10 s on 4 vCPUs (AMD EPYC).", "Together these used 2.2 vCPU-hours."]}}